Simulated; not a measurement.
{"formula": "MgPt2P", "space_group": "Pnma", "property": "Bader charges", "method": {"name": "r²SCAN, with Bader's analysis of the density", "program": "our DFT code", "known_error": "In our tests on over 100 crystals, our DFT code's and VASP's mean charges of an element differed by 0.01 e in the median, and by about 0.3 e at most, in perchlorates, where our DFT code's match a calculation with all the electrons."}, "notes": ["A Bader charge is not an oxidation state: in a salt it's usually smaller, and in an alloy it also counts how the atoms share the space.", "Our own script averages the atoms' charges, and gives any maximum of the density on a bond between two like atoms of a non-metal or metalloid to those atoms.", "Electrons between the atoms, as in an electride, count as an atom's unless the density has a maximum there.", "The values leave out spin–orbit coupling."], "values": {"mean_charges_e": {"Mg": 1.66, "Pt": -0.78, "P": -0.1}, "mean_basin_volumes_Å3": {"Mg": 5.6, "Pt": 21.4, "P": 14.5}}, "structure": {"cell": {"a": 6.72, "b": 6.792, "c": 5.509}, "sites": [["Mg", "4c", 0.0151, 0.25, 0.1557], ["Pt", "8d", 0.2045, 0.0426, 0.5701], ["P", "4c", 0.3646, 0.25, 0.8682]], "relaxed_in": "r²SCAN", "starting_structure": "a calculated one from the Alexandria database"}, "ground_state": {"method": "r²SCAN", "program": "our DFT code", "energy_above_hull_meV_per_atom": 93, "magnetic_order": "none"}, "run_times": {"this_property": ["Our DFT code, r²SCAN single point with Bader charges (16 atoms, 360 k-points): 16 s on 16 vCPUs (Intel Xeon)."]}}